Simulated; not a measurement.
{"formula": "Os2Si3", "space_group": "Pbcn", "property": "Bader charges", "method": {"name": "r²SCAN, with Bader's analysis of the density", "program": "our DFT code", "known_error": "In our tests on over 100 crystals, our DFT code's and VASP's mean charges of an element differed by 0.01 e in the median, and by about 0.3 e at most, in perchlorates, where our DFT code's match a calculation with all the electrons."}, "notes": ["Sites are numbered by element in the order of the structure's list, and are given only where an element's atoms differ by 0.05 e or more.", "A Bader charge is not an oxidation state: in a salt it's usually smaller, and in an alloy it also counts how the atoms share the space.", "Our own script averages the atoms' charges, and gives any maximum of the density on a bond between two like atoms of a non-metal or metalloid to those atoms.", "The values leave out spin–orbit coupling.", "The remaining notes are on the crystal's structure and ground state.", "In an intermetallic compound, boride, carbide or silicide of a transition metal, the gap in r²SCAN can be too wide as well as too narrow."], "caution": "The crystal's structure or ground state is in some doubt; see the notes after the results.", "structure": {"cell": {"a": 11.188, "b": 8.963, "c": 5.591}, "sites": [["Os", "4c", 0, 0.0374, 0.25], ["Os", "4c", 0, 0.577, 0.25], ["Os", "8d", 0.2449, 0.1871, 0.2377], ["Si", "8d", 0.0742, 0.2048, 0.9427], ["Si", "8d", 0.1324, 0.3965, 0.397], ["Si", "8d", 0.1804, 0.0636, 0.5895]], "relaxed_in": "r²SCAN", "starting_structure": "a calculated one from the Materials Project"}, "values": {"mean_charges_e": {"Os": -1.37, "Si": 0.91}, "charges_of_unlike_sites_e": {"Os1": -1.48, "Os2": -1.36, "Os3": -1.32}, "mean_basin_volumes_Å3": {"Os": 19.2, "Si": 10.6}}, "ground_state": {"method": "r²SCAN", "program": "our DFT code", "energy_above_hull_meV_per_atom": 0, "magnetic_order": "none"}, "notes_on_the_results": {"notes": ["The remaining notes are on the crystal's structure and ground state.", "Learned potentials relaxed some other structures of this formula and put them higher, and DFT didn't calculate them, so one may still be lower."]}, "run_times": {"this_property": ["Our DFT code, r²SCAN single point with Bader charges (40 atoms, 90 k-points): 65 s on 16 vCPUs (AMD EPYC)."]}}